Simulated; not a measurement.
{"formula": "Mg2Ga2Se5", "space_group": "P-3m1", "property": "band gap", "method": {"name": "HSE06, without phonons or spin–orbit coupling, but for the values that name the coupling", "program": "dft", "known_error": "In our tests on 150 semiconductors to which it gave 1 to 4 eV, HSE06 missed the measured gap by 0.3 eV on average, and was up to about 1 eV too narrow in ionic ones."}, "notes": ["The change that spin–orbit coupling makes to the gap is from HSE06 made self-consistent with it.", "In our tests on 16 gaps under 4 eV, HSE06 with the coupling was 0.2 eV narrower than measured on average, and it can be 1 eV narrower in an ionic crystal."], "structure": {"cell": {"a": 3.881, "c": 16.001}, "sites": [["Mg", "2d", "1/3", "2/3", 0.0995], ["Ga", "2d", "1/3", "2/3", 0.6696], ["Se", "1a", 0, 0, 0], ["Se", "2d", "1/3", "2/3", 0.3978], ["Se", "2d", "1/3", "2/3", 0.8137]], "relaxed_in": "r²SCAN+rVV10", "starting_structure": "a calculated one, made by putting other elements into a structure from the Materials Project or the Crystallography Open Database and relaxing it with the learned potential PET-OMat"}, "values": {"band_gap_eV": 1.38, "gap_type": "direct", "valence_top_at": "Γ", "conduction_bottom_at": "Γ", "least_direct_gap_eV": 1.38, "band_gap_with_spin_orbit_eV": 1.23, "least_direct_gap_with_spin_orbit_eV": 1.23}, "ground_state": {"method": "r²SCAN+rVV10", "program": "dft", "energy_above_hull_meV_per_atom": 8, "band_gap_eV": 0.94, "magnetic_order": "none"}, "run_times": {"this_property": ["HSE06 single point with band energies (9 atoms, 98 k-points, bands at 1 k-point): 20 s on 16 vCPUs (AMD EPYC).", "r²SCAN+SOC single point with band energies (9 atoms, 98 k-points, with a search for the band edges over many further k-points): 29 s on 4 vCPUs (Intel Xeon Platinum 8375C).", "HSE06+SOC single point (9 atoms, 98 k-points): 2.6 min on 16 vCPUs (AMD EPYC).", "r²SCAN single point, 2 runs (9 atoms): 8 s (72 k-points) and 9 s (225 k-points) on 4 vCPUs (Intel Xeon).", "r²SCAN single point with band energies (9 atoms, 144 k-points, bands at 95 k-points): 5 s on 16 vCPUs (AMD EPYC).", "r²SCAN single point with band energies (9 atoms, 144 k-points, bands at 4 k-points): 7 s on 4 vCPUs (Intel Xeon 6975P-C).", "Together these used 52 vCPU-minutes."]}}